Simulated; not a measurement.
{"formula": "CaFeOSe", "space_group": "Cmc2_1", "property": "electric field gradients and quadrupole couplings", "method": {"name": "r²SCAN", "program": "dft", "known_error": "In our tests on 74 crystals, none a known magnet or with a U, 83 quadrupole couplings lay typically 10% from the measured ones, but small ones can be far off, and in four salts with nearly degenerate d orbitals Fe's Mössbauer splittings were mostly 1.6 to 3 times too large."}, "notes": ["The gradients are for atoms at rest. Vzz is the tensor's principal value of largest size. A coupling is the size of eQVzz/h, for the isotope's tabulated quadrupole moment Q (Stone, IAEA, INDC(NDS)-0833, 2021).", "The gradients are those of the magnetic state, whose order, uneven filling of the orbitals or slight distortion can give a site a gradient or an asymmetry that the structure's symmetry forbids. Where it makes a site's atoms differ, the largest is given. An NQR line leaves out the hyperfine field of that order, which would split it.", "The remaining notes are on the crystal's structure and ground state.", "r²SCAN can choose the wrong magnetic order, or give one to a crystal that really has none.", "r²SCAN puts the magnetic metals Cr, Fe and Co too low in energy beside many of their compounds, so this crystal's energy above the hull may be too high."], "caution": "The crystal's structure or ground state is in some doubt; see the notes after the results.", "structure": {"cell": {"a": 3.907, "b": 13.053, "c": 5.897}, "sites": [["Ca", "4a", 0, 0.168, 0], ["Fe", "4a", 0, 0.4571, 0.1395], ["O", "4a", 0, 0.4253, 0.4539], ["Se", "4a", 0, 0.1532, 0.4969]], "relaxed_in": "r²SCAN", "starting_structure": "a calculated one from the Open Quantum Materials Database"}, "values": {"sites": {"Ca": {"Vzz_1e21_V_per_m2": -3.06, "asymmetry": 0.44, "isotope": "43Ca", "quadrupole_coupling_size_MHz": 3.02, "highest_NQR_line_MHz": 0.634}, "Fe": {"Vzz_1e21_V_per_m2": 5.65, "asymmetry": 0.05}, "O": {"Vzz_1e21_V_per_m2": 2.65, "asymmetry": 0.48, "Vzz_axis": "at 39° to its shortest bond (to Fe)", "isotope": "17O", "quadrupole_coupling_size_MHz": 1.64, "highest_NQR_line_MHz": 0.472}, "Se": {"Vzz_1e21_V_per_m2": -3.84, "asymmetry": 0.14}}}, "ground_state": {"method": "r²SCAN", "program": "dft", "energy_above_hull_meV_per_atom": 45, "magnetic_order": "antiferromagnetic"}, "notes_on_the_results": {"notes": ["By Löwdin's projections, O's p orbital along the axis of Vzz holds 1.68 electrons, and the two across it 1.73 each on average. These counts move charge from anions to cations, so they compare only between sites with like neighbours, and to about 0.03 electron. In our tests an imbalance of under 0.2 electron followed the gradient poorly.", "The remaining notes are on the crystal's structure and ground state.", "Without a U, the gap in r²SCAN of a compound with moments on an open d shell can be several times too narrow."]}, "run_times": {"this_property": ["r²SCAN single point with electric field gradients (8 atoms, 320 k-points, spin-polarised): 27 s on 16 vCPUs (AMD EPYC).", "r²SCAN single point (8 atoms, 320 k-points, spin-polarised): 33 s on 16 vCPUs (AMD EPYC).", "Together these used 16 vCPU-minutes."]}}